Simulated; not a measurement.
{"formula": "K3Ce3TiS8", "space_group": "R-3m", "property": "electric field gradients and quadrupole couplings", "method": {"name": "r²SCAN+rVV10", "program": "dft", "known_error": "In our tests on 74 crystals, none a known magnet or with a U, 83 quadrupole couplings lay typically 10% from the measured ones, but small ones can be far off, and in four salts with nearly degenerate d orbitals Fe's Mössbauer splittings were mostly 1.6 to 3 times too large."}, "notes": ["The gradients are for atoms at rest. Vzz is the tensor's principal value of largest size. A coupling is the size of eQVzz/h, for the isotope's tabulated quadrupole moment Q (Stone, IAEA, INDC(NDS)-0833, 2021). A site's number counts its element's sites in the structure's order.", "Spin–orbit coupling is left out, which can move the gradients at and beside Ce. In our tests it moved some heavy elements' by next to nothing, and Bi's in Bi₂Se₃ by over half.", "The gradients are those of the magnetic state, whose order, uneven filling of the orbitals or slight distortion can give a site a gradient or an asymmetry that the structure's symmetry forbids. Where it makes a site's atoms differ, the largest is given. An NQR line leaves out the hyperfine field of that order, which would split it.", "The remaining notes are on the crystal's structure and ground state.", "r²SCAN leaves the 4f electron of trivalent Ce at the Fermi level, which can make an insulator a metal. A partly filled 4f shell has several states in r²SCAN, and a calculation can end in one that is up to 0.1 eV per atom above the lowest.", "r²SCAN+rVV10 can give a metal moments that are too large, or that the real one lacks, and can choose the wrong order."], "caution": "Some of these results are doubtful; see the notes after them.", "values": {"sites": {"K": {"Vzz_1e21_V_per_m2": -1.91, "asymmetry": 0.22, "isotope": "39K", "quadrupole_coupling_size_MHz": 2.79, "highest_NQR_line_MHz": 1.41}, "Ce": {"Vzz_1e21_V_per_m2": null}, "Ti": {"Vzz_1e21_V_per_m2": -0.71, "asymmetry": 0.0, "Vzz_axis": "along c", "isotope": "49Ti", "quadrupole_coupling_size_MHz": 4.25, "highest_NQR_line_MHz": 0.912}, "S1": {"Vzz_1e21_V_per_m2": 1.32, "asymmetry": 0.0, "isotope": "33S", "quadrupole_coupling_size_MHz": 2.21, "highest_NQR_line_MHz": 1.11}, "S2": {"Vzz_1e21_V_per_m2": 3.77, "asymmetry": 0.26, "isotope": "33S", "quadrupole_coupling_size_MHz": 6.33, "highest_NQR_line_MHz": 3.2}}}, "structure": {"cell": {"a": 8.107, "c": 22.105}, "sites": [["K", "9d", 0.5, 0, 0.5], ["Ce", "9e", 0.5, 0, 0], ["Ti", "3a", 0, 0, 0], ["S", "6c", 0, 0, 0.2621], ["S", "18h", 0.1482, 0.8518, 0.0635]], "relaxed_in": "r²SCAN+rVV10", "starting_structure": "a calculated one from the Alexandria database"}, "ground_state": {"method": "r²SCAN+rVV10", "program": "dft", "energy_above_hull_meV_per_atom": 63, "magnetic_order": "ferromagnetic", "kind_of_order_is_decided_in_this_method": false}, "notes_on_the_results": {"notes": ["In 10²¹ V/m², Vzz comes out as +7.72 (asymmetry 0.10) at Ce. That isn't given as a value, since the f shell may be partly filled, and this calculation can't be relied on for which of its orbitals are filled.", "At K, S1 and S2, a coarser mesh of k-points may change the gradient by up to a quarter, or by 0.04 × 10²¹ V/m² where it is small.", "The remaining notes are on the crystal's structure and ground state.", "The magnetic order is undecided, since the runs disagree on how the lowest states rank."]}, "run_times": {"this_property": ["r²SCAN+rVV10 single point with electric field gradients, 2 runs (15 atoms, spin-polarised): 9.8 min (6×6×6 k-mesh) and 25 min (448 k-points) on 16 vCPUs (Intel Xeon)."]}}